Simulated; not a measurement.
{"subject": "Diffusion of one Cu adatom on Ru(0001) with Ni in a quarter of its top layer", "series": ["Adatoms on Ru(0001) with Ni in a quarter of its top layer, in which the adatom changes", "Cu adatoms on Ru(0001), with a solute in a quarter of its top layer, in which the solute changes"], "substrate": "The cell has Ni₄Ru₆₀ and one adatom, in 10.79 × 10.79 Å at 60°, and is 21.9 Å high. It was cut from the hcp crystal (a = 2.697 Å in r²SCAN+rVV10, and r²SCAN+rVV10's c/a of 1.577), with close-packed rows along x, and its lowest 32 atoms are held. The added element's arrangement is a chosen model, p(2×2), and wasn't compared with others, such as mixed, clustered or misfitted ones. The clean slab was relaxed in each semilocal method, also from one random shake, which found nothing lower by over 0.02 eV. No other reconstruction was tried, whatever the real face does.", "method": {"r²SCAN+rVV10": "Plane-wave PAW in the DFT code, with a cutoff of 510 eV (the middle of a smooth one), 3 × 3 k-points centred on Γ, Gaussian smearing of 0.15 eV extrapolated to zero, and a dipole correction. Sites and saddles were run without spin, unless a test of each found a lower magnetic state. Each site and saddle is converged to 0.03 eV/Å on DFT's own forces, and each saddle's DFT curvature along its path is negative or nearly zero, unless a doubt says otherwise. Forces had an SCF tolerance of 1e-6 eV an atom, which is looser than the default. Each energy had the default, and the program's search for lower electronic states.", "PBEsol": "Converged in the same way at its own lattice constant (-0.2%), with a cutoff of 420 eV. Its points began at r²SCAN+rVV10's, and it had no search of its own for other sites or paths.", "RPBE": "Converged in the same way at its own lattice constant (+1.4%), with a cutoff of 420 eV. Its points began at r²SCAN+rVV10's, and it had no search of its own for other sites or paths.", "search": "The learned potential PET-OMat-S v1.0.0, corrected to this case's 15 r²SCAN+rVV10 points, proposed the structures. From 9 unlike places it found 4 sites and traced 4 paths between sites, and 6 exchanges with one surface atom, of which DFT followed the lowest if it came within about 0.6 eV of the hops. Every energy here is DFT's, but which sites a saddle joins, and the stability of each point in other directions, rest on that corrected potential. An exchange that DFT didn't follow can still end far below the adatom's lowest site.", "left_out": "The energies have no zero-point or thermal part, and no spin–orbit coupling. The cell is neutral, and the surface has no defects but those named."}, "known_errors": ["No measurement on a strained, capped, alloyed or partly covered metal was compared. Against 87 measured barriers on flat faces, mostly of metals, r²SCAN+rVV10's median error is 26% (0.08 eV), more often too high than too low, which misses our mark of 20%. Between cases that share an adatom or a substrate and differ by over 0.1 eV, it has the right order in 169 of 186 pairs, with a mean error of 47% of the mean difference. The measurements have errors too, and those of different laboratories sometimes differ severalfold. On the 67 that all three have, the median errors are 25% in r²SCAN+rVV10, 26% in PBEsol and 19% in RPBE.", "Against 26 measured adsorption energies of metal atoms, nearly all on metals, r²SCAN+rVV10's median error is 26% (0.53 eV; always guessing the measured median gives 15%), and it binds too strongly in 21. That misses our mark of 10%.", "A harder search from other starts, begun on another potential, was made for 24 random cases of this sort. It changed none of 31 barriers by over 0.03 eV, and 2 more had a value in only one of the searches. Rearranged structures are only met by chance, and it met one over 0.1 eV below the usual search's lowest in 1 of those cases. In one its lowest site was 1.6 eV (20%) higher.", "In 15 random cases on flat metals, two more layers with a finer k-mesh and more vacuum changed barriers by a mean of 0.01 eV (2% of their mean size) and at most 0.03 eV, and adsorption energies by a mean of 0.04 eV (1% or less of their mean size) and at most 0.14 eV. In 1 case the larger cell gave no barrier. In one more the two cells' lowest sites were unlike structures, 2.8 eV apart.", "In 11 random cases on flat metals, a wider cell changed barriers by a mean of 0.01 eV (3% of their mean size) and at most 0.07 eV, and adsorption energies by a mean of 0.04 eV (1% of their mean size) and at most 0.11 eV. In one more the two cells' lowest sites were unlike structures, 1.1 eV apart."], "meanings": "An adsorption energy is from the clean slab and the free atom, and is negative where the atom binds. A barrier for hopping is the highest saddle on the lowest route that was found from the adatom's lowest site to a copy of it, less that site's energy. A structure counts as rearranged, and not as a site, if an atom of the slab has left its place, or if the adatom lies over 2 Å below where it would touch the slab from above (by covalent radii).", "doubts": ["Some of these results are doubtful; see the notes after them."], "energies_eV": {"barrier for hopping, in the easiest direction": {"r²SCAN+rVV10": 0.157, "PBEsol": 0.149, "RPBE": 0.096}, "adsorption energy": {"r²SCAN+rVV10": -3.56, "PBEsol": -3.541, "RPBE": -2.695}}, "agreement_between_methods": ["The barrier for hopping spans 0.061 eV among these 3 methods, or 46% of their mean size.", "The adsorption energy spans 0.865 eV among these 3 methods, or 26% of their mean size.", "They agree on the sign of each energy that more than one of them gives."], "rates_per_second": {"about": "At 25, 100, 250 and 400 °C, for crossing one copy of that saddle from the site that its barrier counts from, by transition-state theory with no tunnelling or recrossing. Every method takes r²SCAN+rVV10's prefactors, which treat the adatom alone, on a held slab, as a quantum harmonic oscillator. The prefactors haven't been checked against measurements, and an error of 0.1 eV in a barrier changes a rate 49-fold at 25 °C and 5.6-fold at 400 °C.", "hopping, in the easiest direction": {"prefactor": "2.1e12, 2.1e12, 2.1e12, 2.1e12 (from vibrations of 2.5, 2.9 and 5.6 THz at the site, and 3.4 and 5.8 THz across the saddle)", "note": "The barrier is under 3 kT from 100 °C in RPBE, and from 400 °C in r²SCAN+rVV10 and PBEsol. The motion is then no longer by separate hops, and the rate is only a scale.", "r²SCAN+rVV10": "4.7e9, 1.6e10, 6.5e10, 1.4e11", "PBEsol": "6.4e9, 2.0e10, 7.7e10, 1.6e11", "RPBE": "5.0e10, 1.1e11, 2.5e11, 4.0e11", "fastest_over_slowest": "11, 6.7, 3.9, 2.9"}}, "routes_in_r²SCAN+rVV10": {"barrier for hopping, in the easiest direction": "Routes of this height span the whole plane. On the corrected potential one of them has 4 moves, of 1.4, 1.8, 1.8 and 1.4 Å, and advances by (5.4, 0.0) Å."}, "sites_and_saddles_in_r²SCAN+rVV10": {"lowest site": {"place": "an hcp hollow (above an atom of the second layer)", "nearest_neighbours_A": "1 Ni at 2.36, 2 Ru at 2.49", "height_over_the_clean_slab's_outermost_atom_A": 1.83, "most_displaced_atom_of_the_slab": "Ni, by 0.08 Å", "adatom's_Bader_charge_e": 0.05, "adatom's_Hirshfeld_moment_muB": 0.0, "change_in_the_work_function_eV": -0.26, "atoms_around_the_adatom_A": "Cu 0.00 0.00 0.00; Ni 0.00 1.47 -1.84; Ru 1.38 -0.97 -1.83; Ru -1.38 -0.97 -1.83; Ru 2.69 1.41 -1.83; Ru -2.69 1.41 -1.83; Ru 0.00 -3.26 -1.83; Ru 0.00 -0.15 -3.87"}, "saddle of the hop": {"energy_over_the_lowest_site_eV": 0.157, "place": "a bridge", "nearest_neighbours_A": "2 Ru at 2.42", "height_over_the_clean_slab's_outermost_atom_A": 1.94, "most_displaced_atom_of_the_slab": "Ru, by 0.06 Å", "adatom's_Bader_charge_e": 0.06, "adatom's_Hirshfeld_moment_muB": 0.0, "change_in_the_work_function_eV": -0.31, "adatom's_rough_share_of_the_motion_along_the_path": 0.99, "atoms_around_the_adatom_A": "Cu 0.00 0.00 0.00; Ru -1.43 0.08 -1.96; Ru 1.43 0.08 -1.96; Ni 0.00 -2.22 -1.91; Ru 0.00 2.41 -1.92; Ru -2.70 -2.24 -1.95; Ru 2.70 -2.24 -1.95; Ru 0.00 0.87 -4.01; Ni -2.70 2.43 -1.94; Ni 2.70 2.43 -1.94"}}, "clean_surface": {"work_function_eV": {"r²SCAN+rVV10": 5.01, "PBEsol": 5.07, "RPBE": 4.73}, "top_layer's_d_band_centre_from_the_Fermi_level_eV": {"r²SCAN+rVV10": {"Ni": -1.58, "Ru": -1.55}}}, "free_atom": {"moment_muB": {"r²SCAN+rVV10": 1.0, "PBEsol": 1.0, "RPBE": 1.0}}, "notes_on_the_results": {"doubts": ["For the saddle of the hop, the program warned in r²SCAN+rVV10 that it couldn't rule out a lower magnetic state."]}, "run_times": ["r²SCAN+rVV10 relaxation of a bulk metal in the DFT code (2 atoms): 12 s on 8 vCPUs (AMD EPYC).", "r²SCAN+rVV10 relaxation of a clean slab (64 atoms): 977 s on 16 vCPUs (AMD EPYC).", "search for sites and paths on the learned potential PET-OMat-S v1.0.0 (65 atoms): 130 s on 8 vCPUs (Intel Xeon).", "r²SCAN+rVV10 single points that steer the search in the DFT code, 2 runs (65 atoms): 153 to 242 s each on 16 vCPUs (AMD EPYC, Intel Xeon).", "search for sites and paths on the learned potential PET-OMat-S v1.0.0, corrected to the DFT points so far, 2 runs (65 atoms): 129 to 259 s each on 8 vCPUs (AMD EPYC).", "r²SCAN+rVV10 points that settle a minimum, and its search for lower states, in the DFT code (65 atoms): 1,141 s on 16 vCPUs (AMD EPYC).", "r²SCAN+rVV10 points that settle a saddle, and its search for lower states, in the DFT code, 2 runs (65 atoms): 1,188 to 1,815 s each on 16 vCPUs (AMD EPYC, Intel Xeon).", "r²SCAN+rVV10 single point of a clean slab, with the search for lower states, in the DFT code (64 atoms): 1,201 s on 16 vCPUs (AMD EPYC).", "r²SCAN+rVV10 states of a free atom in the DFT code (1 atoms): 30 s on 8 vCPUs (AMD EPYC).", "r²SCAN+rVV10 single points for the adatom's vibrations in the DFT code, 2 runs (65 atoms): 243 to 254 s each on 16 vCPUs (AMD EPYC).", "PBEsol relaxation of a bulk metal in the DFT code (2 atoms): 8 s on 8 vCPUs (AMD EPYC).", "PBEsol relaxation of a clean slab, 2 runs (64 atoms): 35 to 340 s each on 16 vCPUs (AMD EPYC).", "PBEsol single point of a clean slab, with the search for lower states, in the DFT code (64 atoms): 303 s on 16 vCPUs (AMD EPYC).", "PBEsol states of a free atom in the DFT code (1 atoms): 11 s on 8 vCPUs (AMD EPYC).", "PBEsol points that settle a minimum, and its search for lower states, in the DFT code (65 atoms): 398 s on 16 vCPUs (AMD EPYC 9755).", "PBEsol points that settle a saddle, and its search for lower states, in the DFT code, 2 runs (65 atoms): 214 to 298 s each on 16 vCPUs (AMD EPYC).", "RPBE relaxation of a bulk metal in the DFT code (2 atoms): 8 s on 8 vCPUs (AMD EPYC).", "RPBE relaxation of a clean slab, 2 runs (64 atoms): 28 to 346 s each on 16 vCPUs (AMD EPYC).", "RPBE single point of a clean slab, with the search for lower states, in the DFT code (64 atoms): 309 s on 16 vCPUs (Intel Xeon).", "RPBE states of a free atom in the DFT code (1 atoms): 11 s on 8 vCPUs (AMD EPYC).", "RPBE points that settle a minimum, and its search for lower states, in the DFT code (65 atoms): 236 s on 16 vCPUs (AMD EPYC).", "RPBE points that settle a saddle, and its search for lower states, in the DFT code, 2 runs (65 atoms): 270 to 464 s each on 16 vCPUs (AMD EPYC)."]}